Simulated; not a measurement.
{"formula": "LiSn2As2", "space_group": "R-3m", "property": "relaxed structure and ground state", "method": {"name": "vdW-DF2", "program": "VASP 6.6.1", "in_general": "The crystal is relaxed with density functional theory in VASP, a plane-wave PAW code, using vdW-DF2, a nonlocal van der Waals functional, with spin. DFT starts from a learned potential's guess (PET-MAD or PET-OMat) where that lies near the starting structure, and from the starting structure too where the guess goes far. A few collinear magnetic orders are tried wherever a moment survives, and the relaxation keeps the starting symmetry unless such an order lowers it. All this is at 0 K, for perfectly ordered crystals, without zero-point energy, spin–orbit coupling or a Hubbard U. VASP gives the energies, forces and stresses, and our own optimiser moves the atoms and the cell, with the stress corrected for the finite cutoff.", "caveats": ["The real crystal has Sn in place of some of this Li. This is the ideal LiSn₂As₂."]}, "structure": {"cell": {"a": 4.196, "c": 27.12}, "sites": [["Li", "3a", 0, 0, 0], ["Sn", "6c", 0, 0, 0.2187], ["As", "6c", 0, 0, 0.3953]], "relaxed_in": "vdW-DF2", "starting_structure": "a calculated one, made by putting other elements into a structure from the Materials Project or the Crystallography Open Database and relaxing it with the learned potential PET-OMat", "before_relaxation": {"space_group": "R-3m", "cell": {"a": 4.015, "c": 26.041}, "sites": [["Li", "3a", 0, 0, 0], ["Sn", "6c", 0, 0, 0.2144], ["As", "6c", 0, 0, 0.3977]]}}, "values": {"volume_Å3_per_atom": 27.56, "density_g_per_cm3": 4.75, "formation_energy_eV_per_atom": -0.256, "band_gap_eV": 0.0, "magnetic_order": "none"}, "notes_on_the_results": {"notes": ["Relaxed LiSn₂As₂: space group R-3m, 5 atoms in the primitive cell, 27.56 Å³ per atom, 4.75 g/cm³", "Neighbours: Li has 6 As at 2.95 Å [LiAs₆ octahedron]. Sn has 3 As at 2.81 Å [SnAs₃ trigonal pyramid]. As has 3 Sn at 2.81 Å and 3 Li at 2.95 Å. The shortest Sn–Sn distance is 3.72 Å and Li–Sn 3.94 Å.", "The strongest bonds, judged by their lengths, form layers, and the shortest contact between those is Sn–Sn at 3.72 Å.", "Formation energy: −0.256 eV per atom, from bcc Li (space group Im-3m), grey Sn (space group Fd-3m) and grey As (space group R-3m).", "Magnetism: no moments survive from a start with parallel spins.", "Band gap (vdW-DF2): none, so it is a metal. The density of states at the Fermi level, averaged over about 0.1 eV, is 0.41 per eV per atom."]}, "run_times": {"this_calculation": ["The learned potential PET-MAD, first guess at the structure, which DFT may not use (5 atoms): 10 s on 4 vCPUs (Intel Xeon).", "VASP, vdW-DF2 single point (5 atoms, 49 k-points, spin-polarised, light settings): 29 s on 16 vCPUs (AMD EPYC).", "The learned potential PET-OMat, finite-difference Hessian to precondition DFT's relaxation, 2 runs (5 atoms): 8 to 9 s each on 4 vCPUs (AMD EPYC).", "VASP, vdW-DF2 relaxation, 2 runs (5 atoms): 2.9 min (392 k-points, 4 steps) and 3.3 min (200 k-points, 6 steps) on 16 vCPUs (AMD EPYC).", "VASP, vdW-DF2 single point with band energies (5 atoms, 392 k-points, bands at 88 k-points): 76 s on 16 vCPUs (AMD EPYC).", "Together these used 2.1 vCPU-hours."]}}